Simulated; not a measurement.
{"formula": "Ba5Ag2In", "space_group": "I4/mcm", "property": "orbital make-up of the electronic states", "method": {"name": "r²SCAN, with Löwdin's projections of the states", "program": "our DFT code", "known_error": "In our tests on 61 crystals, our DFT code and VASP agreed within 0.05 eV on a centre and 1 point on a share nine times in ten, but another choice of orbitals often changes a share by 10 to 60% of itself, and typically moves a centre by 0.1 eV, or by 0.3 for an early metal's d and 0.7 for a metal's p."}, "notes": ["Our DFT code projects the states on free atoms' orbitals, made orthogonal by Löwdin's method, and our own script averages over energy, so counts and shares are approximate.", "A shell's centre is the mean energy of the middle 80% of its filled states, over all its element's atoms, and its marks are the means around their 10% and 90% points. Its count includes its share of the bonds, so a formally empty shell has one too.", "Energies are from the Fermi level, and states are counted down to −12 eV, or −17 for Ba 5p, In 5s and In 5p. A shell may have gaps between its marks, so its centre is a mean and needn't be a level. Weight in a distant band can pull a mark far out, and the centre too.", "Densities of states are of both spins, and are converged to about 5%, except beside narrow peaks and in dips. Those at the Fermi level are averaged over about 0.1 eV, so beside a steep edge they take in its tail.", "The rest of the states lies in shells that aren't named, such as most elements' outer s, or in no orbital, as between the atoms. Most metals' empty p shells aren't projected on, so their neighbours' counts and shares take in part of that weight.", "The empty d shell of Ba is projected on for the shares, and not for the counts.", "The d shell of Ba is wide enough to take in part of the neighbours' states, so its weight at the Fermi level can be too high.", "These states are calculated without spin–orbit coupling, which would split Ba 5p and In 5p."], "caution": "The crystal's structure or ground state is in some doubt; see the notes after the results.", "structure": {"cell": {"a": 9.094, "c": 16.298}, "sites": [["Ba", "4c", 0, 0, 0], ["Ba", "16l", 0.1721, 0.6721, 0.1433], ["Ag", "8h", 0.387, 0.887, 0], ["In", "4a", 0, 0, 0.25]], "relaxed_in": "r²SCAN", "starting_structure": "a calculated one from the Alexandria database"}, "values": {"filled_shells": {"Ba 5p": {"electrons_per_atom": 6.0, "centre_eV": -14.58, "lower_mark_eV": -14.9, "upper_mark_eV": -14.3}, "Ag 4d": {"electrons_per_atom": 9.9, "centre_eV": -5.0, "lower_mark_eV": -5.4, "upper_mark_eV": -4.7}, "In 5s": {"electrons_per_atom": 1.7, "centre_eV": -4.95, "lower_mark_eV": -5.2, "upper_mark_eV": -3.6}, "In 5p": {"electrons_per_atom": 3.5, "centre_eV": -0.82, "lower_mark_eV": -2.5, "upper_mark_eV": -0.2}}, "states_at_the_fermi_level_per_eV_per_atom": 0.8, "mean_states_per_eV_per_atom_in_ranges_from_the_fermi_level": {"−1.5 to 0 eV": 0.69, "−0.3 to 0 eV": 0.72, "0 to 0.3 eV": 1.18, "0 to 1.5 eV": 1.42}, "shares_at_the_fermi_level_percent": {"Ba 5d": 63, "In 5p": 18, "Ag 4d": 1, "the rest": 17}, "states_at_the_fermi_level_per_eV_per_atom_of_its_element": {"Ba 5d": 0.81, "Ag 4d": 0.025, "In 5s": 0.024, "In 5p": 1.17}}, "ground_state": {"method": "r²SCAN", "program": "our DFT code", "energy_above_hull_meV_per_atom": 10, "magnetic_order": "ferromagnetic", "kind_of_order_is_decided_in_this_method": false}, "notes_on_the_results": {"notes": ["Within 1.5 eV of the Fermi level the density of states, per eV and atom and averaged over about 0.1 eV, is highest (1.97) at +1.25 eV. Within 1.5 eV of the Fermi level it is lowest (0.41) at −1.20 eV.", "The remaining notes are on the crystal's structure and ground state.", "The magnetic order is undecided, since no order with opposed spins was tried. DFT often gives a metal weak moments that the real one lacks, so this one's may not be real."]}, "run_times": {"this_property": ["Our DFT code, r²SCAN single point with density of states, 2 runs (16 atoms, 5×5×5 k-mesh, 9×9×9 k-mesh for the density of states, spin-polarised): 2.4 min each on 16 vCPUs (AMD EPYC).", "Of these, the runs added for the analysis of the shells (methods run: r²SCAN) used 39 vCPU-minutes.", "Of these, the runs added for the analysis of the Fermi level (methods run: r²SCAN) used 38 vCPU-minutes.", "A calculation may also rest on runs that weren't added for it."]}}